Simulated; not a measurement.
{"material": "A free film of wurtzite (P6₃mc) GaN with (0001) faces, 6 layers of cations thick, in a 2×2 cell, at its crystal's own lattice, with 4 × (OH⁻ added on the polarisation's positive face and H⁺ added on its negative one) in the cell", "series": ["A free film of a compound in the phase wurtzite (P6₃mc) with (0001) faces, 6 layers of cations thick, in a 2×2 cell, at its crystal's own lattice, with 4 × (OH⁻ added on the polarisation's positive face and H⁺ added on its negative one) in the cell. What changes is the compound.", "A free film of wurtzite (P6₃mc) GaN with (0001) faces, 6 layers of cations thick, in a 2×2 cell, at its crystal's own lattice. What changes is what cancels the polarisation's bound charge.", "A free film of wurtzite (P6₃mc) GaN with (0001) faces, 6 layers of cations thick, in a 2×2 cell, at its crystal's own lattice, with n × (OH⁻ added on the polarisation's positive face and H⁺ added on its negative one) in the cell. What changes is the number n."], "method": "Plane-wave PAW DFT in VASP 6.6.1, with static nuclei and a 600 eV cutoff, on a neutral periodic film of Ga24N24H8O4 with 14 Å of vacuum and a dipole correction. It was cut from the crystal's r²SCAN+rVV10 structure (indexed on a cell of 3.185, 3.185 and 5.188 Å at 90.0°, 90.0° and 120.0°), with a face of 6.369 × 6.369 Å at 60.0°. Energies are on a 3×3 k-mesh. There is no vibrational energy, substrate or electrode. The learned potential PET-MAD, with an electrostatic term of ours, relaxed 1292 arrangements of a face on 1 cut of the crystal, with the inside held, and then 29 whole films. It also relaxed 1 start made from the forms that like films take at another thickness or strain, in a smaller cell or in a like compound. This film comes from such a start. With steps from PET-MAD, r²SCAN+rVV10 relaxed 7 structures, and this is the lowest that keeps the phase. The others ended +0.81, +0.81, +0.83, +0.83, +0.84 and +0.85 eV from it. No larger cell was searched, and no other phase unless this film or a like one fell into it. Its cations were cut only as they can be in the face's smallest cell. Every atom was free, with no symmetry. The other functionals' values are single points on that structure and on its crystal's. By our own marks, a film keeps its phase if at most a twentieth of its middle layers' bonds break, as few are new, and as vectors they lie within 0.28 Å of the crystal's on average. A bond that moves by over 1.2 Å counts as broken.", "known_errors": ["We have no measured energy for this sort of ending.", "The crystals' ionisation energies in HSE06, one-shot or self-consistent, against 9 from photoemission on oxides and GaN: 7% off on average (our mark is 10%), and 3 are too large in size; the changes between them are 71% off (mark 50%), and 24 of 27 go the right way. This missed our marks.", "A search with twice the effort, from another seed, found a lower form, by over 0.02 J/m², in 3 of 34 films with an ending or moved ions that keep their phase. The largest gain was 0.09 J/m², or 8% of their mean surface energy.", "The records give the forms so found, but a film with no such start may have missed as much.", "With hydrogen on the faces, the levels depend on which of several nearly tied arrangements is lowest. In 33 of our first 94 watered films with several forms, those within 0.1 eV of each other differed by over 0.5 eV in the vacuum's step, and by up to 1.9 eV, or 30% of an ionisation energy.", "In PBEsol, Quantum ESPRESSO's energies for each area differ from VASP's by 1.1% on average, in 82 of our bare films.", "On average over the 22 of our bare GaN films that had both, one-shot HSE06 differs from self-consistent HSE06 by 0.2% in the energy for each area, +0.15 eV (+2.4%) in the ionisation energy and -0.00 eV (-0.1%) in the gap."], "doubts": ["Some of these results are doubtful; see the notes after them."], "thickness_at_the_crystal's_density_nm": 1.56, "r²SCAN+rVV10_phase": "Of the 48 bonds that its middle has as cut, it has broken 0, and it has made 0 new. As vectors they lie 0.06 Å from the crystal's. The coordination there is 4.0. So it keeps its phase.", "energies": {"about": "The film's energy over that of its crystal and the gases, for the area of its two faces, so it's their mean. The cell takes up 4 H2O, as free molecules at 0 K.", "excess_energy_J_per_m2": {"r²SCAN+rVV10": 0.209, "r²SCAN": 0.123, "PBEsol": 0.192, "LDA": 0.032, "spread_as_percent_of_the_main_value": 85}, "the_compound's_usual_phase": "wurtzite (P6₃mc)", "the_film's_energy_over_that_phase's_crystal_and_the_gases_meV_per_cation": {"r²SCAN+rVV10": 38.3, "r²SCAN": 22.4, "PBEsol": 35.0, "LDA": 5.8}, "energy_of_the_change_from_the_bare_film_eV": {"for": "each pair of charges", "r²SCAN+rVV10": -3.615, "r²SCAN": -3.48, "PBEsol": -3.172, "LDA": -3.498, "methods_agree_on_the_sign": "yes"}}, "r²SCAN+rVV10_stress": {"about": "The film's stress beyond its crystal's, as the mean of its two faces. It's positive where a face would shrink, and x is along the cell's first axis.", "excess_stress_N_per_m": {"xx": 2.65, "yy": 2.52, "xy": 0.01}}, "r²SCAN+rVV10_polarisation": {"the_crystal's_bound_charge_by_formal_charges": "2.96 e on each face of the cell (135 μC/cm²), positive on the top", "opposite_charge_of_the_moved_ions_e": 4, "cations'_mean_shift_against_the_anions_along_x_y_and_the_normal_A": {"in_the_crystal": [0.0, 0.0, 0.64], "in_the_film's_middle": [0.0, 0.0, 0.707]}, "about_that_shift": "The film's is the crystal's, plus the mean change in each middle cation's offset from the centre of the 5 anions that are its nearest in the unstrained crystal.", "that_shift_in_the_middle_along_the_crystal's_as_percent_of_it": 110}, "levels_eV": {"the_top's_vacuum_over_the_bottom's": {"r²SCAN+rVV10": 2.38, "r²SCAN": 2.51, "PBEsol": 2.23, "LDA": 2.27}, "a_triplet's_energy_over_this_state_in_r²SCAN+rVV10": "about 1.2. "}, "r²SCAN+rVV10_structure": {"about": "Coordinations are Hoppe's effective ones, with their weighted bond lengths. An anion's charge is Bader's, with its hydrogens'. A face's anions are those down to 1.2 Å under its outer layer of cations.", "space_group_within_0.05_A": "P3m1", "its_cut_leaves_two_like_faces": false, "the_crystal": {"coordination": 4.0, "bond_A": 1.949, "bader_charge_e": 1.62, "anions": ["8 N on 4 cations at 1.95 Å, -1.62 e"]}, "layers_of_cations_from_the_top": {"coordination": [5.2, 3.9, 4.0, 4.0, 4.0, 4.0], "bond_A": [2.063, 1.921, 1.95, 1.95, 1.952, 1.939], "bader_charge_e": [1.81, 1.69, 1.62, 1.62, 1.61, 1.62]}, "spacings_between_them_A": [3.024, 2.594, 2.609, 2.609, 2.615], "their_changes_from_the_crystal's_percent": [16.6, 0.0, 0.6, 0.6, 0.8], "each_face's_anions_and_any_foreign_ones_inside": {"top": ["4 NH on 3 cations at 2.01 Å, -1.03 e"], "bottom": ["4 NH on 3 cations at 1.95 Å, -1.16 e"], "inside": ["4 O on 4 cations at 2.10 Å, -1.31 e"]}, "cell_A": [[6.369, 0.0, 0.0], [3.185, 5.516, 0.0], [0.0, 0.0, 31.0]], "fractional_positions": {"H": "0.0006 0.9982 0.7734; 0.5006 0.4981 0.7734; 0.0006 0.4982 0.7734; 0.5006 0.9981 0.7734; 0.3328 0.3347 0.2266; 0.8328 0.3347 0.2266; 0.3328 0.8347 0.2266; 0.8328 0.8347 0.2266", "N": "0.0007 0.9978 0.7406; 0.5007 0.4978 0.7406; 0.0007 0.4978 0.7406; 0.5008 0.9978 0.7406; 0.3331 0.3340 0.5949; 0.3331 0.8340 0.5949; 0.8331 0.3339 0.5949; 0.8331 0.8339 0.5949; 0.1663 0.1675 0.5107; 0.1663 0.6675 0.5107; 0.6663 0.1675 0.5107; 0.6663 0.6675 0.5107; 0.3330 0.3342 0.4266; 0.3330 0.8342 0.4266; 0.8330 0.3342 0.4266; 0.8330 0.8342 0.4266; 0.1663 0.1677 0.3422; 0.1663 0.6677 0.3422; 0.6663 0.1677 0.3422; 0.6663 0.6677 0.3422; 0.3328 0.3346 0.2596; 0.3328 0.8346 0.2596; 0.8328 0.3346 0.2596; 0.8328 0.8346 0.2596", "Ga": "0.3342 0.8308 0.7147; 0.3342 0.3308 0.7147; 0.8342 0.3308 0.7147; 0.8342 0.8308 0.7147; 0.1664 0.1673 0.6172; 0.1664 0.6673 0.6172; 0.6664 0.1673 0.6172; 0.6664 0.6673 0.6172; 0.3330 0.3341 0.5335; 0.3330 0.8341 0.5335; 0.8330 0.3341 0.5335; 0.8330 0.8341 0.5335; 0.1664 0.1675 0.4494; 0.1664 0.6675 0.4494; 0.6664 0.1675 0.4494; 0.6664 0.6675 0.4494; 0.3329 0.3344 0.3652; 0.3329 0.8344 0.3652; 0.8329 0.3344 0.3652; 0.8329 0.8344 0.3652; 0.1662 0.6679 0.2809; 0.1662 0.1679 0.2809; 0.6662 0.1679 0.2809; 0.6662 0.6679 0.2809", "O": "0.1667 0.1664 0.6759; 0.6667 0.1664 0.6759; 0.6667 0.6664 0.6759; 0.1667 0.6664 0.6759"}}, "notes_on_the_results": {"doubts": ["The relaxation of the film didn't fully settle, and a force of 0.02 eV/Å is left.", "The gap of the film is closed in r²SCAN+rVV10, so electrons may have moved between its faces or into empty states. Its k-mesh is then too coarse, so its energies and the vacuum's step are unsure, and no band edge is given.", "By formal charges, the crystal's polarisation and any moved ions leave over 11 μC/cm² on each face. So its energy and stress include those of the field and the changed polarisation throughout it, and aren't its faces' own."]}, "run_times": ["a crystal's r²SCAN+rVV10 relaxation in VASP, with steps from PET-MAD (4 atoms): 391 s on 8 vCPUs (AMD EPYC).", "a search of the faces with the learned potential PET-MAD, 5 runs (12 to 60 atoms): 56 to 526 s each on 16 vCPUs (AMD EPYC, Intel Xeon).", "a film's r²SCAN+rVV10 relaxation in VASP, with steps from PET-MAD, 13 runs (60 atoms): 1,043 to 4,406 s each on 32 vCPUs (AMD EPYC, Intel Xeon).", "relaxations with the learned potential PET-MAD, 3 runs (12 to 60 atoms): 24 to 34 s each on 8 vCPUs (AMD EPYC).", "a film's single points in VASP, in r²SCAN+rVV10, r²SCAN, PBEsol and the LDA, with Bader's charges by critic2 (60 atoms): 3,616 s on 32 vCPUs (AMD EPYC).", "a film's r²SCAN+rVV10 single point in VASP, as a triplet (60 atoms): 1,232 s on 32 vCPUs (AMD EPYC).", "a crystal's single points in VASP, in r²SCAN+rVV10, r²SCAN, PBEsol and the LDA, with Bader's charges by critic2 (16 atoms): 402 s on 16 vCPUs (AMD EPYC).", "a crystal's single points in VASP, in r²SCAN+rVV10, r²SCAN, PBEsol and the LDA, with Bader's charges by critic2, 2 runs (4 atoms): 160 to 286 s each on 8 vCPUs (AMD EPYC).", "a film's r²SCAN+rVV10 relaxation in VASP, with steps from PET-MAD, 3 runs (12 atoms): 466 to 2,249 s each on 8 vCPUs (AMD EPYC, Intel Xeon).", "a film's single points in VASP, in r²SCAN+rVV10, r²SCAN, PBEsol and the LDA, with Bader's charges by critic2 (12 atoms): 1,601 s on 8 vCPUs (AMD EPYC).", "a film's r²SCAN+rVV10 single point in VASP, as a triplet (12 atoms): 935 s on 8 vCPUs (AMD EPYC).", "a molecule's r²SCAN+rVV10 relaxation in VASP, and its single points in the other functionals (3 atoms): 457 s on 16 vCPUs (AMD EPYC).", "a crystal's one-shot HSE06 single point in VASP, after one in r²SCAN+rVV10 (4 atoms): 320 s on 8 vCPUs (AMD EPYC).", "a crystal's one-shot HSE06 single point in VASP, after one in r²SCAN+rVV10 (16 atoms): 633 s on 16 vCPUs (AMD EPYC)."]}